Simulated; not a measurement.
{"property": "core-level binding energies and their shifts (XPS)", "surface": "bare InAs(110)", "species": "What this step leaves on the surface.", "step": "Dissociative adsorption, on bare InAs(110): HfCl₄ dissociates at its bond to Cl", "equation": "HfCl₄ → HfCl₃* + Cl*", "notation": "A star marks what is bound to the surface.", "molecules": ["HfCl₄, hafnium tetrachloride"], "structure_from": "r²SCAN+rVV10 in our DFT code relaxed it, after a search with a learned potential. In that functional the step's energy is -0.82 eV, where a negative one is downhill. That doesn't show that the step occurs, and the product may have lower forms.", "series": ["Core levels after a step on several surfaces: HfCl₄ dissociates at its bond to Cl, changing the surface", "Core levels after a step on bare InAs(110): MCl₄ dissociates at its bond to Cl, changing the central atom M", "Core levels after a step on bare InAs(110): HfL₄ dissociates at its bond to L, changing the ligand L"], "slab": "The slab was cut from the bulk crystal, with 5 atomic layers and a bare, relaxed back. The lowest 2 are held. Here its cell has 30 In, 30 As, Hf and 4 Cl in all, on 1.57 nm², which makes 0.64 of the added species per nm².", "definition": "A binding energy is the energy that takes one electron out of that atom's core shell, with the other electrons relaxed and the nuclei held, as in the main line of an X-ray photoelectron spectrum (XPS). It counts from the clean face's vacuum level, with the substrate's own lines held where they are on the clean face, as spectra are aligned in practice. A measured spectrum counts from the sample's Fermi level, and so lies several eV lower, so it's the distances between the lines here, the substrate's included, that compare with one. A shift is this line less the other, so that a positive one is a higher binding energy. Its initial-state part is the change in the depth of the shell's Kohn–Sham level without a hole, and its final-state part is the rest, which is negative where the hole is better screened. Satellites, multiplets and vibrations are left out.", "method": "Plane-wave PAW DFT in VASP 6.6.1, in r²SCAN, HSE06 and PBEsol, all on that one structure, with a cutoff of 450 eV, real-space projectors, Gaussian smearing of 0.05 eV, a shifted 2×2 mesh, and the Coulomb kernel cut off across the vacuum. The PAW files are In_d, As_GW, Hf_sv_GW and Cl_GW. Each energy is the difference of two self-consistent total energies, with and without the hole (ΔSCF). The hole is spherical and has no spin, and the rest of the core is frozen. The runs have no spin. The electron leaves the slab. Our own classical correction turns the thin slab, with a hole in every cell, into a thick solid with one hole. It treats the hole as a charge in a layered dielectric (after Komsa and Pasquarello, Phys. Rev. Lett. 110, 095505, 2013), whose permittivity is the slab's own answer to a field in r²SCAN. With a hole the bands' fillings are held, with few or no empty bands, so VASP's warnings of too few bands and of their order are expected. The energy is minimised until a step gains under 3 meV, or for at most 16 steps (twice, if those still gain over 30), in PBEsol from the ground state's orbitals, and then in each other functional from the last one's. That aims at the state which grows out of the ground state, though where the hole pulls an empty level down, electrons can drift into it. HSE06 took one point of that mesh, plus r²SCAN's change from there to the whole mesh. Charges are Bader's, from critic2, and count the hole's own. They're only a rough guide to a shift, since a hole makes its atom's basin swell, and the border between two atoms of one element moves easily. So a species' gain of Bader electrons overstates what the hole draws from the slab, most of all where its atom is bonded to the surface. A bond here is a distance within about 0.4 Å of the sum of two covalent radii.", "scale": "The calculation gives only differences, so each functional is made to match one measured line of each element, which no shift depends on: Hf 4f7/2 at 14.2 eV from the Fermi level in hafnium (as given by the X-Ray Data Booklet), with HSE06 made to match r²SCAN on HfCl4 gas instead; Cl 2p3/2 at 207.39 eV in HCl gas (as given by Beach, 1985); In 3d5/2 at 443.9 eV from the Fermi level in indium (as given by the X-Ray Data Booklet), with HSE06 made to match r²SCAN on InMe3 gas instead; As 3d5/2 at 41.7 eV from the Fermi level in arsenic (as given by the X-Ray Data Booklet), with HSE06 made to match r²SCAN on AsH3 gas instead. ", "known_errors": "Our lab check was on bare and ended faces of Si, Ge, diamond and SiC, small organic molecules on Si and Ge, and bare III–V faces. r²SCAN missed 31 measured shifts between two lines of one element in one sample by 0.12 eV on average, or 25% of their mean size (HSE06 by 0.12 eV and PBEsol by 0.14 eV), and by 0.6 at most, and had the right sign in 24 of the 25 of 0.2 eV or more. It missed 6 distances between lines of unlike elements by 0.17 eV on average, or 0.06% (HSE06 by 0.16 eV and PBEsol by 0.24 eV), and by 0.3 at most. In a change of those from one species or surface to another it missed by 0.23 eV, or 25% of the changes' mean size. That met our own marks. It had no case like this one, with such a species on this sort of substrate, so these values' errors may be larger. A transition metal's own line in a compound is less sure: r²SCAN missed 6 measured shifts of Ti, Cr, Fe and Co between gases by 0.45 eV on average, or 18% (HSE06 by 0.30 eV). The scale of Hf, In and As is set in a metallic crystal, and carries over to other materials less well. On such scales r²SCAN's binding energies of gases were off from measurements by -0.1 to +0.1 eV for Sn, -1.2 to -0.3 eV for Ti, -1.1 to -0.3 eV for Cr, +0.3 to +0.4 eV for Fe and +0.2 to +0.9 eV for Co (at most 0.3%), and no other element was tested. A distance between such a line and another element's has that error too, and shifts between like compounds should be surer. On the molecules by which we chose the PAW files, r²SCAN's shifts differed on average from those of all-electron PySCF, whose whole core relaxes, by 0.04 eV for Hf (2%; 3 molecules; 0.25 eV in the final-state part alone), 0.09 eV for Cl (3%; 7 molecules; 0.03 eV in the final-state part alone), 0.04 eV for In (2%; 3 molecules; 0.08 eV in the final-state part alone) and 0.07 eV for As (3%; 3 molecules; 0.03 eV in the final-state part alone). In tests on a few insulators and semiconductors, a line moved by 0.03 eV on average and 0.16 at most with the holes twice as far apart, at the same coverage (21 holes, in PBEsol); by 0.03 eV on average and 0.10 at most with a thicker slab (9 holes, in PBEsol); by 0.01 eV on average and 0.08 at most with a finer k-mesh (15 holes, in PBEsol); by 0.03 eV on average and 0.13 at most with a cutoff of 600 eV and exact projectors (9 holes, in r²SCAN). Between our thin slabs of one compound, the distance of the substrate's own lines from each other varies by up to about 0.4 eV (0.7 in SrTiO₃). No shift of a surface species from a free molecule was checked against measurements, and such a one also has the error of the face's vacuum level. The lines are for this coverage, and include the field of the species in the other cells. In three PBEsol tests outside metals, a quarter of the coverage moved a line by 0.14 to 0.37 eV, or 14 to 27% of the species' change to the vacuum level. A line also depends on its structure: bonds 0.02 Å shorter moved one molecule's Hf 4f by 0.22 eV.", "substrate": {"about": "Its own lines are of a hole on one atom near the clean slab's middle, which is only 5 Å under its outermost atoms, moved by their initial-state shifts to the mean of that element's atoms there.", "binding_energy_eV": {"In 3d5/2": {"r²SCAN": 449.02, "HSE06": 448.98, "PBEsol": 448.92}, "As 3d5/2": {"r²SCAN": 45.34, "HSE06": 45.39, "PBEsol": 45.45}}, "electronic_permittivity_in_the_slab's_middle_in_r²SCAN": 11.7, "change_of_the_vacuum_level_from_the_clean_face's_in_r²SCAN_eV": 0.22}, "lines": [{"line": "Hf 4f7/2", "atom": "Hf1", "which_is": "Hf in Cl3Hf, bonded to 3 Cl, and to As of the surface", "atoms_like_it_with_itself": 1, "bond_lengths_ang": {"Cl": [2.29, 2.33, 2.34], "surface As": [2.57]}, "height_over_the_clean_face's_outermost_heavy_atom_ang": 1.6, "doubt": "Its energy was slow to settle, probably as electrons drifted into a level that the hole pulls down. So every functional's value may include some or all of that transfer, and a measured line may be split, or lie higher. ", "binding_energy_eV": {"r²SCAN": 21.9, "HSE06": 21.93, "PBEsol": 21.48}, "shifts": [{"from": "free HfCl4's Hf bonded to 4 Cl", "eV": {"r²SCAN": -2.37, "HSE06": -2.34, "PBEsol": -2.41}, "initial-state_part_in_r²SCAN_eV": -0.01, "final-state_part_in_r²SCAN_eV": -2.36}], "in_r²SCAN": {"bader_charge_without_and_with_the_hole_e": [2.14, 1.94], "species'_gain_of_bader_electrons_with_the_hole": 0.73, "correction_for_the_hole's_images_already_included_eV": 2.08}}, {"line": "Cl 2p3/2", "atom": "Cl2", "which_is": "Cl, bonded to In of the surface", "atoms_like_it_with_itself": 1, "bond_lengths_ang": {"surface In": [2.39]}, "height_over_the_clean_face's_outermost_heavy_atom_ang": 1.6, "binding_energy_eV": {"r²SCAN": 202.41, "HSE06": 202.35, "PBEsol": 202.44}, "shifts": [{"from": "free HfCl4's Cl bonded to Hf", "eV": {"r²SCAN": -3.71, "HSE06": -3.8, "PBEsol": -3.7}, "initial-state_part_in_r²SCAN_eV": -1.83, "final-state_part_in_r²SCAN_eV": -1.88}], "in_r²SCAN": {"bader_charge_without_and_with_the_hole_e": [-0.64, 0.05], "species'_gain_of_bader_electrons_with_the_hole": 0.25, "correction_for_the_hole's_images_already_included_eV": 2.15}}, {"line": "Cl 2p3/2", "atom": "Cl3", "which_is": "Cl in Cl3Hf, bonded to Hf", "atoms_like_it_with_itself": 1, "bond_lengths_ang": {"Hf": [2.29]}, "height_over_the_clean_face's_outermost_heavy_atom_ang": 3.5, "binding_energy_eV": {"r²SCAN": 204.54, "HSE06": 204.54, "PBEsol": 204.47}, "shifts": [{"from": "free HfCl4's Cl bonded to Hf", "eV": {"r²SCAN": -1.59, "HSE06": -1.61, "PBEsol": -1.67}, "initial-state_part_in_r²SCAN_eV": 0.03, "final-state_part_in_r²SCAN_eV": -1.62}], "in_r²SCAN": {"bader_charge_without_and_with_the_hole_e": [-0.56, 0.11], "species'_gain_of_bader_electrons_with_the_hole": 0.37, "correction_for_the_hole's_images_already_included_eV": 2.4}}, {"line": "Cl 2p3/2", "atom": "Cl4", "which_is": "Cl in Cl3Hf, bonded to Hf", "atoms_like_it_with_itself": 2, "bond_lengths_ang": {"Hf": [2.33]}, "height_over_the_clean_face's_outermost_heavy_atom_ang": 1.6, "binding_energy_eV": {"r²SCAN": 204.66, "HSE06": 204.65, "PBEsol": 204.57}, "shifts": [{"from": "free HfCl4's Cl bonded to Hf", "eV": {"r²SCAN": -1.47, "HSE06": -1.5, "PBEsol": -1.57}, "initial-state_part_in_r²SCAN_eV": 0.39, "final-state_part_in_r²SCAN_eV": -1.86}], "in_r²SCAN": {"bader_charge_without_and_with_the_hole_e": [-0.62, 0.04], "species'_gain_of_bader_electrons_with_the_hole": 0.3, "correction_for_the_hole's_images_already_included_eV": 2.17}}, {"line": "In 3d5/2", "atom": "In5", "which_is": "surface In bonded to 3 As, and to Cl of the species", "atoms_like_it_with_itself": 1, "bond_lengths_ang": {"As": [2.61, 2.62, 2.77], "species Cl": [2.39]}, "height_over_the_clean_face's_outermost_heavy_atom_ang": -0.3, "binding_energy_eV": {"r²SCAN": 449.12, "HSE06": 449.08, "PBEsol": 449.0}, "shifts": [{"from": "the substrate's own line", "eV": {"r²SCAN": 0.1, "HSE06": 0.11, "PBEsol": 0.09}, "initial-state_part_in_r²SCAN_eV": -0.19, "final-state_part_in_r²SCAN_eV": 0.29}], "in_r²SCAN": {"bader_charge_without_and_with_the_hole_e": [0.99, 1.13], "correction_for_the_hole's_images_already_included_eV": 1.98}}, {"line": "As 3d5/2", "atom": "As6", "which_is": "surface As bonded to 3 In, and to Hf of the species", "atoms_like_it_with_itself": 1, "bond_lengths_ang": {"In": [2.66, 2.69, 2.77], "species Hf": [2.57]}, "height_over_the_clean_face's_outermost_heavy_atom_ang": -0.4, "binding_energy_eV": {"r²SCAN": 45.59, "HSE06": 45.66, "PBEsol": 45.66}, "shifts": [{"from": "the substrate's own line", "eV": {"r²SCAN": 0.25, "HSE06": 0.27, "PBEsol": 0.21}, "initial-state_part_in_r²SCAN_eV": -0.01, "final-state_part_in_r²SCAN_eV": 0.26}], "in_r²SCAN": {"bader_charge_without_and_with_the_hole_e": [-1.02, -0.95], "correction_for_the_hole's_images_already_included_eV": 2.0}}], "agreement_of_the_functionals": {"shifts_whose_sign_they_agree_on": 5, "shifts_whose_sign_they_disagree_on": 0, "other_shifts_within_0.1_eV_of_zero_in_one_or_more": 1, "their_mean_span": "0.07 eV, or 5% of the shifts' mean size"}, "clean_face's_top_atoms'_binding_energies_in_r²SCAN_eV": ["As bonded to 3 In, 0.0 Å deep: 45.21", "In bonded to 3 As, 0.7 Å deep: 449.32"], "structure": {"about": "In Å, with z along the outward normal. The atoms with lines are numbered, and the rest of the species and the slab's nearest atoms follow.", "cell_ang": [[12.903, 0.0, 0.0], [0.0, 12.165, 0.0], [0.0, 0.0, 23.0]], "atoms": ["Hf1 0.00 0.00 0.00", "Cl2 -2.06 -4.36 -0.07", "Cl3 0.06 -1.32 1.86", "Cl4 -1.93 1.31 -0.05", "In5 -2.45 -3.01 -1.99", "As6 -0.08 -1.57 -2.03", "Cl 1.90 1.36 -0.08", "As -4.38 -1.29 -1.61", "As -2.23 -4.57 -4.08", "In 2.30 -2.71 -2.40", "In -0.08 0.07 -4.15", "In 2.07 3.44 -2.32", "In -2.20 3.45 -2.28"]}, "run_times": ["the ground state of a slab in VASP, in PBEsol and then r²SCAN, with its answer to a field (65 atoms): 1,145 s on 16 vCPUs (AMD EPYC).", "the ground state of a slab in VASP, in PBEsol and then r²SCAN and then HSE06 (65 atoms): 1,590 s on 16 vCPUs (Intel Xeon).", "a core hole of a slab in VASP, in PBEsol and then r²SCAN, 6 runs (65 atoms): 503 to 1,383 s each on 16 vCPUs (AMD EPYC, Intel Xeon).", "a core hole of a slab in VASP, in PBEsol and then r²SCAN and then HSE06, 6 runs (65 atoms): 1,091 to 2,217 s each on 16 vCPUs (AMD EPYC)."]}